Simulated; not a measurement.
{"formula": "Bi10Mo3O24", "space_group": "C2", "property": "dielectric response", "method": {"name": "r²SCAN perturbation theory, at 0 K", "program": "dft", "known_error": "In our tests of r²SCAN on salts of Pb or Bi, without spin–orbit coupling, the static permittivity was typically 17% from the measured one and up to 68% (12 crystals), and no electronic permittivity under 10 was compared with a measurement."}, "notes": ["r²SCAN can greatly overstate the polar distortion of a salt of Pb or Bi, and the frequencies and the static permittivity may then be well off.", "The indices and the reflectance, at normal incidence, hold well below the gap and above the vibrations, and the polarisability is by Clausius and Mossotti's relation. A single permittivity is a mean over directions, and the single index and the reflectance follow from the mean electronic permittivity. The principal indices are listed lowest first, and the birefringence is their spread.", "Tensors have x along a and y in the plane of a and b, and a Born tensor is that of the atom at its site's listed position, with a row for each direction of the field. An element's sites are numbered in the structure's order.", "The listed frequencies are harmonic, at Γ and transverse, with each degenerate set given once. Stability away from Γ wasn't calculated.", "The static permittivity is for a cell that keeps its shape, so it leaves out any part from a piezoelectric strain.", "The remaining notes are on the crystal's structure and ground state.", "With spin–orbit coupling a gap in r²SCAN is usually too narrow, so it needn't be nearer the real one than the gap without."], "caution": "The crystal's structure or ground state is in some doubt; see the notes after the results.", "structure": {"cell": {"a": 23.734, "b": 5.658, "c": 8.729, "beta": 95.89}, "sites": [["Bi", "4c", 0.0367, 0.0003, 0.324], ["Bi", "4c", 0.0759, 0.5, 0.5907], ["Bi", "4c", 0.1483, 0.4789, 0.2475], ["Bi", "4c", 0.1929, 0.9182, 0.5458], ["Bi", "4c", 0.2397, 0.4764, 0.8126], ["Mo", "2a", 0, 0.5169, 0], ["Mo", "4c", 0.1265, 0.9575, 0.9251], ["O", "2b", 0, 0.2047, 0.5], ["O", "2b", 0, 0.7186, 0.5], ["O", "4c", 0.0102, 0.3472, 0.8353], ["O", "4c", 0.06, 0.6987, 0.0512], ["O", "4c", 0.0757, 0.892, 0.7666], ["O", "4c", 0.1029, 0.2669, 0.405], ["O", "4c", 0.1086, 0.1364, 0.0813], ["O", "4c", 0.1084, 0.7557, 0.4247], ["O", "4c", 0.171, 0.7153, 0.9892], ["O", "4c", 0.1757, 0.1386, 0.8372], ["O", "4c", 0.1757, 0.5725, 0.6438], ["O", "4c", 0.222, 0.7493, 0.3478], ["O", "4c", 0.2231, 0.2642, 0.313]], "relaxed_in": "r²SCAN", "starting_structure": "a calculated one from the Materials Project"}, "values": {"static_permittivity": 31.5, "electronic_permittivity": 5.14, "ionic_permittivity": 26.4, "refractive_index": 2.27, "principal_refractive_indices": [2.243, 2.262, 2.296], "birefringence": 0.053, "reflectance_below_the_gap": 0.15, "electronic_polarisability_Å3_per_formula_unit": 80.7, "static_permittivity_tensor": [[39.1, 0, 0], [0, 31.2, 0], [0, 0, 24.2]], "electronic_permittivity_tensor": [[5.27, 0, 0.01], [0, 5.12, 0], [0.01, 0, 5.03]], "born_charges_e": [{"site": "Bi1", "mean": 4.75, "tensor": [[4.99, -0.03, -0.13], [-0.53, 5.1, -0.15], [0.15, -0.52, 4.16]]}, {"site": "Bi2", "mean": 4.5, "tensor": [[5.54, 0.47, 0.05], [-0.04, 4.1, 0.64], [-0.32, 0.61, 3.85]]}, {"site": "Bi3", "mean": 4.64, "tensor": [[4.75, -0.24, 0], [0.12, 5.03, 0.08], [0.23, 0.21, 4.14]]}, {"site": "Bi4", "mean": 4.03, "tensor": [[4.11, 0.13, 0.39], [0.21, 3.78, -0.15], [0.3, 0.01, 4.2]]}, {"site": "Bi5", "mean": 4.16, "tensor": [[4.25, -0.05, -0.68], [-0.34, 4.53, 0.02], [-0.42, -0.5, 3.71]]}, {"site": "Mo1", "mean": 4.62, "tensor": [[4.77, 0, 0.36], [0, 4.15, 0], [0.5, 0, 4.96]]}, {"site": "Mo2", "mean": 5.22, "tensor": [[5.18, 0.63, -0.18], [0.5, 4.89, -0.14], [-0.42, -0.21, 5.59]]}, {"site": "O1", "mean": -2.85, "tensor": [[-2.99, 0, 0.8], [0, -2.99, 0], [0.77, 0, -2.57]]}, {"site": "O2", "mean": -2.88, "tensor": [[-3.76, 0, -0.25], [0, -2.9, 0], [0.05, 0, -1.98]]}, {"site": "O3", "mean": -2.11, "tensor": [[-1.14, -0.06, 0.45], [-0.04, -1.99, -1.33], [0.49, -1.65, -3.21]]}, {"site": "O4", "mean": -2.14, "tensor": [[-3.06, -1.37, -0.57], [-1.18, -1.99, -0.25], [-0.66, -0.44, -1.36]]}, {"site": "O5", "mean": -2.27, "tensor": [[-2.49, -0.39, -1.43], [-0.38, -1.38, -0.74], [-1.45, -0.83, -2.94]]}, {"site": "O6", "mean": -2.68, "tensor": [[-2.59, -0.96, 0.68], [-0.54, -3.04, -0.59], [0.74, -0.2, -2.42]]}, {"site": "O7", "mean": -2.34, "tensor": [[-1.34, 0.16, 0.72], [0.16, -2.42, -1.63], [0.74, -1.97, -3.26]]}, {"site": "O8", "mean": -2.81, "tensor": [[-3.33, 0.1, -0.17], [0.73, -2.77, 0.19], [-0.23, 0.13, -2.34]]}, {"site": "O9", "mean": -2.24, "tensor": [[-2.19, 0.85, -0.11], [1.16, -2.67, 0.76], [-0.3, 0.82, -1.88]]}, {"site": "O10", "mean": -2.4, "tensor": [[-2.62, -1.61, 0.93], [-1.67, -2.6, 0.61], [1.41, 1.14, -1.98]]}, {"site": "O11", "mean": -2.5, "tensor": [[-3.2, -0.29, -0.87], [0, -2.26, 0.75], [-0.81, 0.81, -2.05]]}, {"site": "O12", "mean": -2.6, "tensor": [[-2.47, -0.4, 0.84], [-0.76, -2.68, 0.35], [0.4, -0.45, -2.66]]}, {"site": "O13", "mean": -2.64, "tensor": [[-3.39, 1.05, -0.37], [0.99, -2.77, -0.25], [-0.51, -0.23, -1.76]]}], "infrared_active_frequencies_cm-1": [41, 44, 47, 51, 52, 54, 59, 60, 62, 66, 66, 68, 69, 71, 73, 75, 76, 80, 81, 88, 88, 90, 94, 98, 103, 103, 107, 112, 118, 121, 121, 124, 126, 131, 132, 138, 141, 142, 144, 149, 154, 158, 163, 173, 174, 182, 187, 200, 205, 226, 226, 235, 249, 254, 261, 267, 273, 273, 277, 281, 293, 293, 301, 304, 312, 323, 326, 335, 336, 340, 349, 350, 357, 357, 363, 371, 377, 382, 386, 399, 403, 430, 440, 441, 447, 450, 477, 505, 509, 520, 524, 549, 562, 574, 617, 624, 743, 744, 761, 771, 779, 800, 813, 816, 832, 877, 885, 906], "permittivity_that_each_adds": [0.3, 0.54, 2.9, 0.48, 0.74, 0.31, 0.11, 0.21, 1.9, 0.24, 0.32, 1.36, 2.56, 0.12, 0.75, 0.12, 1.08, 0.32, 0.31, 0.5, 0.53, 0.2, 0.03, 0.74, 0.37, 0.02, 0.11, 0.03, 0.0, 0.03, 0.21, 0.26, 0.42, 0.23, 0.38, 0.05, 0.01, 0.11, 0.1, 0.03, 0.04, 0.0, 0.14, 0.05, 0.06, 0.02, 0.13, 0.0, 1.58, 0.05, 0.57, 0.0, 0.0, 0.0, 0.08, 0.12, 0.04, 0.67, 0.07, 0.32, 0.19, 0.08, 0.03, 0.0, 0.04, 0.23, 0.0, 0.01, 0.06, 0.15, 0.01, 0.0, 0.03, 0.26, 0.19, 0.02, 0.06, 0.05, 0.4, 0.02, 0.01, 0.02, 0.0, 0.18, 0.2, 0.01, 0.0, 0.33, 0.0, 0.0, 0.04, 0.01, 0.05, 0.04, 0.01, 0.01, 0.04, 0.15, 0.14, 0.03, 0.06, 0.02, 0.02, 0.01, 0.13, 0.0, 0.01, 0.0], "other_optical_frequencies_cm-1": [], "highest_polar_longitudinal_frequency_cm-1": 906}, "ground_state": {"method": "r²SCAN", "program": "dft", "energy_above_hull_meV_per_atom": 0, "magnetic_order": "none"}, "notes_on_the_results": {"notes": ["Of the 26.4 that the ions add to the mean permittivity, 2.90 comes from the vibration at 47 cm⁻¹ (kinetic energy 69% Bi, 19% O and 12% Mo) and 2.56 from that at 69 cm⁻¹ (48% Bi, 28% O and 24% Mo). The lowest vibration that adds 0.1 or more is at 41 cm⁻¹ (91% Bi), and adds 0.30. The polar vibrations' mean frequency, weighted by what each adds and taken over inverse squares, is 74 cm⁻¹.", "The lowest optical vibration's kinetic energy is 91% Bi, and the highest one's 100% O.", "The remaining notes are on the crystal's structure and ground state.", "The ground state's band edges weren't searched for again with spin–orbit coupling, so its gap with that may be too wide.", "Without spin–orbit coupling, a wide gap in r²SCAN of an oxide of Bi is typically within about 10% of the measured edge of absorption."]}, "run_times": {"this_property": ["r²SCAN DFPT Γ-point phonons, permittivity and Born charges with their ground state (37 atoms, 25 k-points, 25-point k-mesh for the density and further k-points of its own for the field's response): 4.8 min on 16 vCPUs (AMD EPYC).", "r²SCAN DFPT Γ-point phonons with their ground state (37 atoms, 80 k-points): 26 min on 16 vCPUs (AMD EPYC).", "Together these used 8.2 vCPU-hours."]}}